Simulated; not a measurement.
{"formula": "CoIr", "space_group": "C2/m", "property": "plasma frequency and Fermi velocity", "method": {"name": "r²SCAN", "program": "The DFT code and BoltzTraP2 26.3.1", "known_error": "In our tests on 28 metals, its plasma frequencies missed the measured ones by 13% in the median and were mostly too high, most of all in the magnets Fe and FeSn, at 1.7 and 2.6 times the measured."}, "notes": ["BoltzTraP2 interpolated the bands from 5294 irreducible k-points. The sums over the Fermi surface are at 300 K, without spin–orbit coupling. The plasma frequency is Drude's, unscreened. All electrons are taken to have one mean free path λ, which isn't calculated. Correlations that make electrons heavier are left out.", "These are the figures of the magnetic order that is given, and can change much with that order.", "The remaining notes are on the crystal's structure and ground state.", "r²SCAN puts the magnetic metals Cr, Fe and Co too low in energy beside many of their compounds, so one that has been made can seem unstable, most of all where that element is among its competing phases.", "r²SCAN can give a metal moments that are too large, or that the real one lacks, and can choose the wrong order."], "caution": "The crystal's structure or ground state is in some doubt; see the notes after the results.", "structure": {"cell": {"a": 8.678, "b": 2.666, "c": 4.452, "beta": 100.86}, "sites": [["Co", "4i", 0.1263, 0, 0.3802], ["Ir", "4i", 0.3754, 0, 0.1336]], "relaxed_in": "r²SCAN", "starting_structure": "a calculated one from the Alexandria database"}, "values": {"plasma_frequency_eV": 4.38, "rms_fermi_velocity_1e5_m_per_s": 3.03, "resistivity_times_mean_free_path_1e-16_ohm_m2": 8.93, "lowest_plasma_frequency_eV": 2.92, "highest_plasma_frequency_eV": 5.74, "resistivity_times_mean_free_path_along_best_axis_1e-16_ohm_m2": 5.72, "resistivity_times_mean_free_path_along_worst_axis_1e-16_ohm_m2": 15.4}, "ground_state": {"method": "r²SCAN", "program": "dft", "energy_above_hull_meV_per_atom": 59, "magnetic_order": "antiferromagnetic"}, "notes_on_the_results": {"notes": ["The plasma frequency is 5.74 eV along b, 4.00 at 21° from the normal to the ab plane and 2.92 at 4° from [10−1], with a root mean square of 4.38. On their own k-mesh, these sums have 1.01 states per eV and atom at the Fermi level.", "The resistivity times λ is 5.72 × 10⁻¹⁶ Ω m² along b, 10.4 at 22° from the normal to the ab plane and 15.4 at 2° from [10−1], with a harmonic mean of 8.93.", "The remaining notes are on the crystal's structure and ground state.", "Another structure of this formula, one from the Materials Project in space group P-6m2, lies 48 meV per atom below the crystal."]}, "run_times": {"this_property": ["r²SCAN single point with band energies, 17 runs (8 atoms, 960 k-points, spin-polarised): from 18 s (bands at 239 k-points) to 90 s (bands at 588 k-points) on 16 vCPUs, summing to 14 min.", "BoltzTraP2, band interpolation and Boltzmann transport, 3 runs (8 atoms): from 8 s (20 bands, 239 irreducible k-points) to 17 s (22 bands, 1,675 irreducible k-points) on 4 vCPUs (AMD EPYC), summing to 33 s.", "BoltzTraP2, band interpolation and Boltzmann transport (8 atoms, 22 bands, 5,294 irreducible k-points): 72 s on 32 vCPUs (AMD EPYC).", "Together these used 4.3 vCPU-hours."]}}